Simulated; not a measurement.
{"formula": "ThNi2Zn", "space_group": "R-3m", "property": "orbital make-up of the electronic states", "method": {"name": "r²SCAN, with Löwdin's projections of the states", "program": "our DFT code", "known_error": "In our tests on 61 crystals, our DFT code and VASP agreed within 0.05 eV on a centre and 1 point on a share nine times in ten, but another choice of orbitals often changes a share by 10 to 60% of itself, and typically moves a centre by 0.1 eV, or by 0.3 for an early metal's d and 0.7 for a metal's p."}, "notes": ["Our DFT code projects the states on free atoms' orbitals, made orthogonal by Löwdin's method, and our own script averages over energy, so counts and shares are approximate.", "A shell's centre is the mean energy of the middle 80% of its filled states, over all its element's atoms, and its marks are the means around their 10% and 90% points. Its count includes its share of the bonds, so a formally empty shell has one too.", "In our tests against measurement (in arXiv:1505.05245 and arXiv:2007.11150), r²SCAN put the d states of Zn and Cd 1.6 to 3.2 eV too high.", "Energies are from the Fermi level, and states are counted down to −12 eV, or −17 for Th 6d and Zn 3d. A shell may have gaps between its marks, so its centre is a mean and needn't be a level. Weight in a distant band can pull a mark far out, and the centre too.", "Densities of states are of both spins, and are converged to about 5%, except beside narrow peaks and in dips. Those at the Fermi level are averaged over about 0.1 eV, so beside a steep edge they take in its tail.", "The rest of the states lies in shells that aren't named, such as most elements' outer s, or in no orbital, as between the atoms. Most metals' empty p shells aren't projected on, so their neighbours' counts and shares take in part of that weight.", "The d shell of Th is wide enough to take in part of the neighbours' states, so its weight in the filled states and at the Fermi level can be too high.", "The f shell of Th is empty in the free atom, so its count is mixed in from other states, and its weight in the filled states and at the Fermi level depends much on the projection.", "These states are calculated without spin–orbit coupling, which would split Th 5f and Th 6d."], "structure": {"cell": {"a": 4.173, "c": 13.569}, "sites": [["Th", "3a", 0, 0, 0], ["Ni", "6c", 0, 0, 0.2055], ["Zn", "3b", 0, 0, 0.5]], "relaxed_in": "r²SCAN", "starting_structure": "a calculated one from the Open Quantum Materials Database"}, "values": {"filled_shells": {"Th 6d": {"electrons_per_atom": 3.2, "centre_eV": -2.7, "lower_mark_eV": -5.7, "upper_mark_eV": -0.6}, "Th 5f": {"electrons_per_atom": 0.6, "centre_eV": -1.89, "lower_mark_eV": -3.9, "upper_mark_eV": -0.3}, "Ni 3d": {"electrons_per_atom": 8.9, "centre_eV": -2.12, "lower_mark_eV": -3.3, "upper_mark_eV": -1.2}, "Zn 3d": {"electrons_per_atom": 9.9, "centre_eV": -7.44, "lower_mark_eV": -7.6, "upper_mark_eV": -7.2}}, "states_at_the_fermi_level_per_eV_per_atom": 0.5, "mean_states_per_eV_per_atom_in_ranges_from_the_fermi_level": {"−1.5 to 0 eV": 1.0, "−0.3 to 0 eV": 0.43, "0 to 0.3 eV": 0.83, "0 to 1.5 eV": 0.73}, "shares_at_the_fermi_level_percent": {"Th 6d": 30, "Ni 3d": 29, "Th 5f": 10, "Zn 3d": 1, "the rest": 29}, "states_at_the_fermi_level_per_eV_per_atom_of_its_element": {"Th 6d": 0.6, "Th 5f": 0.21, "Ni 3d": 0.29, "Zn 3d": 0.014}}, "ground_state": {"method": "r²SCAN", "program": "our DFT code", "energy_above_hull_meV_per_atom": 0, "magnetic_order": "none"}, "notes_on_the_results": {"notes": ["Within 1.5 eV of the Fermi level the density of states, per eV and atom and averaged over about 0.1 eV, is highest (3.09) at −1.45 eV. It stays above half of that from −2.83 to −1.23 eV, which reaches beyond those 1.5 eV. Within 1.5 eV of the Fermi level it is lowest (0.41) at +1.20 eV."]}, "run_times": {"this_property": ["Our DFT code, r²SCAN single point with density of states (4 atoms, 10×10×10 k-mesh, 19×19×19 k-mesh for the density of states): 66 s on 4 vCPUs (Intel Xeon)."]}}